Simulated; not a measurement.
{"formula": "Ag2SbBS4", "space_group": "Pmn2_1", "property": "large polarons", "method": {"name": "r²SCAN, by Fröhlich's model and Feynman's solution of it, from the band masses, the Born charges and the vibrations at Γ", "program": "dft", "known_error": "In our tests on six simple semiconductors and halides, the electrons' coupling lay within 20% of the value that follows from measurements in five (listed by Devreese, arXiv:cond-mat/0004497) and was half of it in CuCl (whose measured phonon we took from memory), and holes, edges of d or f bands and compounds of Pb, Bi or Po weren't tested."}, "notes": ["Spin–orbit coupling is left out. Where an edge is made of the levels of Sb, other than s levels, it can change that carrier's mass severalfold, and the other values change with the mass.", "Masses are in electron masses, at the polar phonons' energy from each band edge, and α is the Fröhlich coupling. The model leaves out short-range forces, which can trap a carrier whatever its α.", "Here k is in the reciprocal vectors of the cell that is given.", "The remaining notes are on the crystal's structure and ground state.", "r²SCAN puts Cu's and Ag's filled d levels too high, so such a compound's gap is typically 0.6 to 1.1 eV too narrow, and can close."], "caution": "Some of these results are doubtful; see the notes after them.", "values": {"electron_frohlich_coupling": 1.22, "electron_polaron_binding_meV": 30, "electron_polaron_mass_m_e": 0.75, "hole_frohlich_coupling": null, "hole_polaron_binding_meV": null, "hole_polaron_mass_m_e": null, "mean_longitudinal_polar_phonon_meV": 24}, "structure": {"cell": {"a": 8.461, "b": 6.434, "c": 6.02}, "sites": [["Ag", "4b", 0.2524, 0.1869, 0], ["Sb", "2a", 0, 0.2893, 0.4675], ["B", "2a", 0, 0.6552, 0.9903], ["S", "2a", 0, 0.371, 0.8803], ["S", "2a", 0, 0.6499, 0.3214], ["S", "4b", 0.1871, 0.8003, 0.9076]], "relaxed_in": "r²SCAN", "starting_structure": "a calculated one from the Alexandria database"}, "ground_state": {"method": "r²SCAN", "program": "dft", "energy_above_hull_meV_per_atom": 58, "magnetic_order": "none"}, "notes_on_the_results": {"notes": ["ε∞ is 8.96 and ε₀ is 24.1, and 1/ε∞ − 1/ε₀, as a mean over directions, is 0.0606. The longitudinal polar modes that screen most lie between 15 and 66 meV. One mean stands for them only roughly.", "Electrons, at a point near k = (0, 0.5, 0.4): the conductivity mass is 0.58, and α uses ⟨√m⟩² = 0.67. Summed over the polar modes, α is 1.22, and with a mean phonon of 24 meV the length √(ħ/2mω) is 15.3 Å. The polaron is bound by 30.0 meV, and its mass is 0.75. With the band's anisotropy, the coupling is taken to add to the polaron's mass as α = 1.45 would in a round band. By direction and band, the masses run from about 0.36 to 2.6 or more, so one mass stands for them only roughly.", "Holes, at the zone-boundary point k = (0, 0.5, 0): the conductivity mass is 0.67, and α uses ⟨√m⟩² = 0.76. Summed over the polar modes, α is 1.29, and with a mean phonon of 25 meV the length √(ħ/2mω) is 14.3 Å. The polaron is bound by 32.2 meV, and its mass is 0.89. With the band's anisotropy, the coupling is taken to add to the polaron's mass as α = 1.49 would in a round band. By direction and band, the masses run from about 0.36 to 1.5 or more, so one mass stands for them only roughly. None of these numbers for the holes counts as a value, since in r²SCAN another valley at a point near k = (0.01, 0.03, 0.43), or a flat stretch of the band, lies within 0.05 eV of their edge, and the model leaves that out.", "With so narrow a calculated gap, ε∞ and a light band's mass can be far off, and the polarons' values with them."]}, "run_times": {"this_property": ["r²SCAN DFPT Γ-point phonons, permittivity and Born charges with their ground state (16 atoms, 72 k-points, 630-point k-mesh for the density and further k-points of its own for the field's response): 5.8 min on 16 vCPUs (Intel Xeon).", "r²SCAN single point with band energies, 3 runs (16 atoms, 36 k-points): from 16 s (bands at 42 k-points) to 25 s (bands at 105 k-points) on 16 vCPUs (Intel Xeon), summing to 61 s.", "r²SCAN single point with band energies, 2 runs (16 atoms, 36 k-points): 35 s (bands at 21 k-points) and 38 s (bands at 22 k-points) on 4 vCPUs (Intel Xeon).", "Together these used 1.9 vCPU-hours."]}}